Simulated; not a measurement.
{"material": "amorphous SiO₂/largely crystalline HfO₂ with an oxide layer of Eu, at 3.6×10¹⁴ cations/cm²", "family": "thinner and thicker dipole layers between amorphous silica and largely crystalline hafnia", "design": {"dopant": "Eu", "codopant": null, "share": 50, "cations": 4}, "added_cations_1e14_per_cm2": {"Eu": 3.63}, "method": "Learned potentials made this structure. NEP89 quenched the two films, and PET-MAD relaxed them, and then, with every mass set to 25 u, melted the middle of the stack at 5000 K, held it at 3200 K for 4.5 ps, cooled it to 1400 K in 9 ps and then to 100 K, and relaxed it. r²SCAN in VASP at 420 eV (PAW, Γ point, dipole correction) then relaxed it for up to 12 steps, towards 0.12 eV/Å. Atoms tagged 0 stayed where the potentials put them, and those tagged 2 moved as one body. A threshold shift is the vacuum step of a blank, which is the same stack with a layer of HfO₂, less this stack's. The learned potential is poor for open 4f shells, so it melted Y in place of Eu, and only the DFT relaxation tells the two apart. There Eu is trivalent, with its 4f electrons held in the core, so their levels are left out of the gap. Our DFT code has no PAW file of Eu, Gd or Yb with 4f in the core, so VASP calculated these cells. The undoped ones are our DFT code's. The blank's layer has as many cations as this one. What HSE06 adds to the blank is taken from a blank with eight. No cell was tested for whether bonds still join the silica to the hafnia.", "check_against_measurements": "At this dose the method failed its check. With La, Al and Y, mean shifts from the blank were 0.165 V off, where predicting no shift gives 0.166, though the three came out in the measured order. From the stack with no layer, which wasn't the check's zero, they were 0.05 V off. The measured values were interpolated or scaled from other doses, and the other elements and quantities are unchecked at this one. No measured shift was compared for Eu.", "limits": "There is no silicon channel, gate metal or fixed charge, and the layer was put at the interface by hand. The potentials have no explicit long-range electrostatics. PET-MAD's energies favour large dipoles more than r²SCAN's do, so it probably exaggerates differences between layers. The slab's free faces can set its gap. The melt's height is fixed by an assumed volume for each oxide, which the added thickness mostly repeats.", "note": "This is one small glass. Its step scatters from glass to glass by 0.6 to 1.2 V, depending on the layer, so only the mean of many is a prediction. A state's shares are of its weight inside VASP's PAW spheres, and another division would give other shares.", "zero_of_the_shifts": "The blank only adds HfO₂ to HfO₂, which should shift nothing, yet its vacuum step lies 0.21 ± 0.05 V from that of the stack with no layer, for an unknown cause. So the zero of these shifts is unsure by about that much, and those from the blank were mostly more negative than the measured ones.", "threshold_shift_of_all_cells_V": {"mean": -0.26, "standard_error": 0.078, "cells": 127, "mean_from_the_stack_with_no_layer": -0.049}, "r2SCAN": {"vacuum_step_hafnia_less_silica_eV": -0.356, "slab_gap_eV": 4.238, "highest_filled_state_shares": {"O": 0.93, "Si": 0.0, "Hf": 0.06, "Eu": 0.01}, "lowest_empty_state_shares": {"O": 0.53, "Si": 0.3, "Hf": 0.04, "Eu": 0.12}, "threshold_shift_V": -0.816, "largest_force_left_eV_per_angstrom": 0.803, "dopants": {"Eu": {"effective_coordination_number": 5.18, "oxygen_bond_angstrom": 2.287, "share_of_its_oxygens_on_Si": 0.55, "share_of_its_oxygens_on_Hf": 0.65}}, "Si_O_Si_bridges": 40, "oxygens_on_one_Si": 15, "O_O_bonds": 0}, "structure_from_the_learned_potentials": {"cell_angstrom": [10.5, 10.5, 28.0], "elements": "O Si O Si O O O Si O O Si Si O O Si Si O Si O Si O O O O O O Si O O Si Si O Si O O O O O O O O O Si O Si Si Si Si O O O O O O O O Si Si O O O O Si Si O O Si O O O O Si O O Hf O Hf O O O O O O O Hf Hf O Hf O O O O O O O O O O O Hf O Hf O O O Hf Hf O Hf O Hf O O O O Hf O O O O O Hf Hf Hf O Hf O Hf O O O O O Hf Hf O Hf Hf Hf O Hf O Hf O O O O Eu Eu O O Eu Eu O", "tags": "1001101011100111000101100011100111001000000110010111100010001011001111101211211111111112221221112222222121112221222121212221111122212112222111221111111111", "positions_angstrom": [[5.678, 1.24, 11.915], [8.084, 5.656, 6.559], [2.458, 1.23, 7.755], [3.311, 2.677, 15.438], [4.348, 6.157, 9.836], [4.621, 7.228, 5.464], [2.375, 2.71, 9.856], [8.967, 0.831, 7.144], [3.782, 6.967, 12.182], [5.673, 8.184, 10.414], [2.804, 3.45, 11.259], [7.81, 8.662, 6.761], [7.625, 8.585, 8.394], [8.438, 6.824, 10.632], [2.262, 6.339, 11.925], [6.568, 9.164, 9.519], [8.011, 5.58, 8.188], [2.859, 3.557, 5.726], [8.404, 7.239, 6.232], [7.846, 6.503, 12.158], [5.014, 1.647, 7.202], [8.012, 7.595, 13.284], [3.489, 1.409, 14.466], [6.356, 9.006, 6.129], [0.539, 3.223, 7.924], [4.599, 8.04, 7.928], [5.8, 2.641, 11.108], [9.212, 4.381, 10.173], [6.263, 6.126, 11.871], [5.016, 5.669, 5.878], [3.93, 6.607, 8.354], [7.38, 10.067, 10.614], [1.239, 7.351, 9.234], [2.349, 4.965, 11.054], [9.648, 1.973, 6.195], [4.716, 5.544, 7.456], [0.145, 0.146, 10.98], [10.43, 6.488, 8.912], [6.643, 5.344, 5.794], [5.637, 10.237, 8.717], [2.336, 6.854, 8.112], [2.965, 3.714, 7.338], [6.07, 1.26, 8.349], [7.199, 3.3, 11.533], [5.033, 6.868, 11.129], [10.417, 3.417, 6.405], [4.815, 8.59, 6.398], [9.328, 1.449, 15.691], [9.85, 0.458, 8.438], [10.489, 1.064, 14.671], [8.295, 0.125, 15.98], [2.016, 2.801, 12.503], [1.611, 7.343, 10.795], [3.967, 4.629, 5.131], [7.546, 1.38, 7.702], [0.984, 8.976, 9.003], [6.778, 0.024, 12.07], [3.644, 0.997, 6.613], [3.87, 9.921, 6.183], [9.304, 4.615, 6.174], [4.434, 3.434, 11.406], [1.226, 3.705, 5.423], [9.018, 5.831, 9.464], [8.731, 3.811, 11.637], [8.76, 9.914, 6.356], [3.258, 1.998, 5.367], [0.164, 10.197, 9.528], [7.91, 0.206, 13.154], [5.91, 2.316, 9.533], [8.673, 5.142, 12.634], [8.71, 2.944, 15.385], [2.073, 2.758, 8.29], [10.109, 7.549, 17.167], [3.258, 9.122, 21.047], [8.45, 3.73, 17.377], [8.49, 7.769, 19.211], [1.506, 8.008, 21.332], [5.126, 5.262, 18.951], [5.27, 10.447, 18.561], [3.244, 4.714, 17.414], [5.722, 9.47, 12.781], [1.442, 5.159, 18.985], [4.948, 2.476, 19.15], [1.851, 3.453, 15.34], [3.324, 0.969, 18.666], [3.271, 6.236, 18.774], [3.137, 2.208, 17.053], [10.257, 0.094, 22.435], [8.506, 4.192, 22.861], [5.004, 4.192, 22.869], [8.408, 10.483, 18.9], [8.508, 1.386, 22.81], [1.509, 9.446, 22.859], [10.366, 10.091, 17.321], [10.27, 4.751, 17.095], [1.515, 7.63, 19.215], [10.256, 9.122, 21.046], [8.505, 9.444, 22.861], [5.006, 6.635, 22.812], [3.258, 5.342, 22.437], [10.254, 1.345, 20.851], [3.258, 0.091, 22.438], [1.503, 6.636, 22.804], [8.534, 2.56, 19.173], [1.502, 1.388, 22.808], [10.36, 0.961, 18.807], [10.244, 6.259, 18.718], [5.072, 7.759, 19.138], [6.757, 0.092, 22.438], [3.259, 3.872, 21.046], [8.505, 2.756, 21.335], [1.626, 10.446, 19.08], [6.752, 3.873, 21.048], [3.258, 1.345, 20.855], [5.007, 9.443, 22.865], [1.486, 3.722, 17.511], [6.751, 6.596, 20.856], [6.746, 2.449, 17.262], [6.754, 9.124, 21.045], [1.462, 2.455, 19.11], [10.256, 6.594, 20.851], [8.505, 8.007, 21.335], [6.755, 5.341, 22.439], [4.86, 8.836, 17.311], [6.804, 5.027, 17.071], [8.707, 8.994, 17.563], [5.105, 9.247, 15.307], [4.095, 10.157, 13.835], [1.509, 4.194, 22.861], [3.258, 6.595, 20.854], [5.01, 1.386, 22.814], [8.484, 5.248, 18.895], [8.508, 6.633, 22.805], [5.155, 3.828, 17.422], [6.793, 6.433, 18.667], [10.258, 3.87, 21.046], [5.006, 8.005, 21.336], [1.508, 2.756, 21.334], [10.257, 5.342, 22.434], [3.378, 7.458, 17.169], [6.796, 1.244, 18.816], [10.094, 2.08, 17.128], [5.006, 2.755, 21.338], [6.755, 1.347, 20.854], [2.381, 9.721, 13.192], [1.369, 5.975, 13.195], [4.639, 3.561, 15.475], [7.25, 9.152, 14.515], [1.561, 8.835, 17.439], [9.832, 2.89, 12.325], [6.893, 8.089, 17.048], [0.957, 0.863, 12.854], [0.366, 4.151, 13.823], [3.289, 10.102, 17.134]]}, "structure_after_r2SCAN": {"cell_angstrom": [10.5, 10.5, 28.0], "elements": "O Si O Si O O O Si O O Si Si O O Si Si O Si O Si O O O O O O Si O O Si Si O Si O O O O O O O O O Si O Si Si Si Si O O O O O O O O Si Si O O O O Si Si O O Si O O O O Si O O Hf O Hf O O O O O O O Hf Hf O Hf O O O O O O O O O O O Hf O Hf O O O Hf Hf O Hf O Hf O O O O Hf O O O O O Hf Hf Hf O Hf O Hf O O O O O Hf Hf O Hf Hf Hf O Hf O Hf O O O O Eu Eu O O Eu Eu O", "tags": "1001101011100111000101100011100111001000000110010111100010001011001111101211211111111112221221112222222121112221222121212221111122212112222111221111111111", "positions_angstrom": [[5.891, 1.28, 12.05], [8.084, 5.656, 6.559], [2.458, 1.23, 7.755], [3.863, 3.316, 15.532], [4.413, 6.21, 9.834], [4.621, 7.228, 5.464], [2.455, 2.79, 9.836], [8.967, 0.831, 7.144], [3.817, 7.047, 12.165], [5.705, 8.267, 10.458], [2.906, 3.48, 11.259], [7.81, 8.662, 6.761], [7.625, 8.585, 8.394], [8.439, 6.876, 10.6], [2.311, 6.409, 11.938], [6.602, 9.198, 9.526], [8.011, 5.58, 8.188], [2.859, 3.557, 5.726], [8.404, 7.239, 6.232], [7.901, 6.581, 12.157], [5.014, 1.647, 7.202], [8.171, 7.701, 13.239], [4.14, 2.044, 14.592], [6.356, 9.006, 6.129], [0.539, 3.223, 7.924], [4.599, 8.04, 7.928], [5.921, 2.659, 11.144], [9.265, 4.419, 10.171], [6.31, 6.218, 11.905], [5.016, 5.669, 5.878], [3.93, 6.607, 8.354], [7.467, 10.12, 10.571], [1.235, 7.359, 9.226], [2.45, 5.002, 11.122], [9.648, 1.973, 6.195], [4.716, 5.544, 7.456], [0.659, 0.466, 10.779], [10.43, 6.488, 8.912], [6.643, 5.344, 5.794], [5.637, 10.237, 8.717], [2.336, 6.854, 8.112], [2.965, 3.714, 7.338], [6.07, 1.26, 8.349], [7.309, 3.335, 11.538], [5.078, 6.932, 11.144], [10.417, 3.417, 6.405], [4.815, 8.59, 6.398], [9.709, 2.079, 15.832], [9.85, 0.458, 8.438], [10.9, 1.804, 14.782], [8.722, 0.735, 16.051], [2.181, 2.819, 12.526], [1.644, 7.353, 10.77], [3.967, 4.629, 5.131], [7.546, 1.38, 7.702], [0.984, 8.976, 9.003], [7.06, 0.046, 12.09], [3.644, 0.997, 6.613], [3.87, 9.921, 6.183], [9.304, 4.615, 6.174], [4.536, 3.425, 11.4], [1.226, 3.705, 5.423], [9.017, 5.855, 9.462], [8.835, 3.887, 11.664], [8.76, 9.914, 6.356], [3.258, 1.998, 5.367], [0.345, 10.314, 9.436], [8.319, 0.271, 13.033], [5.969, 2.261, 9.585], [8.723, 5.228, 12.61], [9.163, 3.603, 15.442], [2.073, 2.758, 8.29], [10.564, 8.239, 17.235], [3.792, 9.856, 21.118], [8.972, 4.449, 17.511], [9.005, 8.497, 19.293], [2.039, 8.742, 21.404], [5.657, 5.988, 19.028], [5.824, 11.176, 18.642], [3.789, 5.446, 17.504], [6.051, 9.569, 12.917], [1.983, 5.904, 19.042], [5.488, 3.206, 19.234], [2.372, 4.026, 15.438], [3.87, 1.675, 18.763], [3.81, 6.962, 18.858], [3.705, 2.92, 17.174], [10.79, 0.829, 22.507], [9.039, 4.926, 22.933], [5.538, 4.926, 22.94], [8.918, 11.21, 18.98], [9.042, 2.12, 22.882], [2.042, 10.18, 22.93], [10.84, 10.807, 17.405], [10.797, 5.406, 17.22], [2.038, 8.363, 19.271], [10.789, 9.856, 21.117], [9.038, 10.178, 22.932], [5.539, 7.369, 22.883], [3.791, 6.076, 22.509], [10.787, 2.079, 20.922], [3.792, 0.825, 22.509], [2.037, 7.37, 22.876], [9.037, 3.3, 19.285], [2.036, 2.122, 22.879], [10.884, 1.666, 18.904], [10.773, 6.978, 18.799], [5.611, 8.494, 19.228], [7.29, 0.827, 22.509], [3.792, 4.606, 21.118], [9.038, 3.49, 21.407], [2.152, 11.18, 19.121], [7.286, 4.607, 21.119], [3.792, 2.079, 20.927], [5.54, 10.177, 22.936], [2.067, 4.456, 17.587], [7.284, 7.33, 20.927], [7.286, 3.173, 17.354], [7.287, 9.858, 21.117], [1.954, 3.189, 19.162], [10.789, 7.328, 20.922], [9.038, 8.742, 21.406], [7.288, 6.075, 22.511], [5.396, 9.565, 17.405], [7.336, 5.746, 17.167], [9.199, 9.718, 17.651], [5.586, 9.911, 15.385], [4.589, 10.783, 13.873], [2.042, 4.928, 22.932], [3.791, 7.329, 20.925], [5.543, 2.12, 22.885], [9.01, 5.972, 18.985], [9.041, 7.367, 22.876], [5.688, 4.545, 17.5], [7.316, 7.148, 18.76], [10.791, 4.604, 21.117], [5.54, 8.739, 21.408], [2.041, 3.49, 21.405], [10.791, 6.076, 22.506], [3.958, 8.164, 17.254], [7.322, 1.972, 18.91], [10.435, 2.738, 17.238], [5.539, 3.489, 21.409], [7.288, 2.081, 20.925], [2.824, 10.272, 13.473], [1.405, 6.133, 13.205], [5.149, 4.275, 15.581], [7.621, 9.302, 14.611], [2.078, 9.539, 17.422], [9.951, 2.989, 12.346], [7.405, 8.746, 17.111], [1.023, 0.974, 12.898], [0.545, 4.223, 13.981], [3.852, 10.823, 17.236]]}, "run_times": ["melt and quench of 2 cells with the learned potential PET-MAD, 64 runs (154 atoms): 1,886 to 5,614 s each on 4 vCPUs (AMD EPYC, Intel Xeon).", "r²SCAN relaxation in VASP, 127 runs (154 atoms): 874 to 3,984 s each on 16 vCPUs (AMD EPYC, Intel Xeon).", "HSE06 single point in VASP, 4 runs (154 atoms): 1,485 to 1,872 s each on 16 vCPUs (AMD EPYC, Intel Xeon)."]}